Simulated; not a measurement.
{"formula": "SnSeS", "space_group": "P3m1", "property": "piezoelectric response", "method": {"name": "r²SCAN+rVV10, from the Berry phases and stresses of strained cells, the Born charges and the vibrations at Γ, at 0 K, with the response to a field in r²SCAN", "program": "dft", "known_error": "In our tests of r²SCAN on three crystals like wurtzite, d₃₃ was 2 to 20% from the measured one, and a soft crystal's coefficients, or those whose electrons' and atoms' parts largely cancel, can be much further off."}, "notes": ["The coefficients are the independent ones of one domain, in Voigt's notation, with x along a and y in the plane of a and b. e is for a held strain, and d for a free crystal. Both change sign in the inverted crystal.", "The values leave out spin–orbit coupling.", "The remaining notes are on the crystal's structure and ground state.", "The gap in r²SCAN+rVV10 is typically 20 to 30% too narrow, by our tests.", "With spin–orbit coupling a gap in r²SCAN+rVV10 is usually too narrow, so it needn't be nearer the real one than the gap without."], "caution": "Some of these results are doubtful; see the notes after them.", "values": {"largest_longitudinal_e_C_per_m2": 0.16, "largest_longitudinal_d_pC_per_N": 3.6, "largest_shear_d_pC_per_N": 6.8, "size_of_hydrostatic_d_pC_per_N": 2.2, "largest_longitudinal_g_mV_m_per_N": 43.7, "largest_thickness_coupling_k2_percent": 0.3, "largest_shear_thickness_coupling_k2_percent": 0.3, "largest_clamped_film_e31f_C_per_m2": 0.2, "largest_harvesting_figure_GPa": 0.24, "e_C_per_m2": {"e15": -0.05, "e22": 0.15, "e31": 0.0, "e33": -0.07}, "d_pC_per_N": {"d15": -5.9, "d22": 1.7, "d31": 0.2, "d33": -2.6}, "elastic_constants_GPa": {"C11": 123, "C12": 33.4, "C13": 12.1, "C33": 28.0, "C44": 9.1, "C14": -0.9}}, "structure": {"cell": {"a": 3.744, "c": 6.097}, "sites": [["Sn", "1a", 0, 0, 0], ["Se", "1b", "1/3", "2/3", 0.2611], ["S", "1c", "2/3", "1/3", 0.7624]], "relaxed_in": "r²SCAN+rVV10", "starting_structure": "a calculated one from the Materials Project"}, "ground_state": {"method": "r²SCAN+rVV10", "program": "dft", "energy_above_hull_meV_per_atom": 14, "magnetic_order": "none"}, "notes_on_the_results": {"notes": ["The longitudinal e is largest in size along (x, y, z) = (0.00, −0.98, 0.22), at −0.16 C/m². Of that, −0.02 comes from the electrons with the atoms held, and −0.14 from the atoms' shifts, to which the vibration at 193 cm⁻¹ (79% S and 21% Sn, by kinetic energy) gives −0.37.", "A plate's most nearly longitudinal thickness vibration has a coupling k² of up to 0.3%, with the plate's normal along c. Along it, the static permittivity with the cell held is 6.7, and the stiffness against stretching is 28 GPa. A shear thickness vibration's k² is up to 0.3%, with the normal along a. Its motion is along (x, y, z) = (0.00, 1.00, −0.02), with an e of 0.15 C/m² in size and a stiffness at zero field of 44.6 GPa. The static permittivity along that normal is 19.0.", "In a film that its substrate holds in the plane, the transverse coefficient e₃₁,f, which is the charge on its faces for a stretch in the plane, is up to 0.20 C/m² in size, with the film's normal along (x, y, z) = (0.00, −0.98, 0.18). With that normal, e₃₁,f is +0.20 C/m² for a stretch along (x, y, z) = (1.00, 0.00, 0.00), against +0.03 for one across that. Of the +0.20, +0.01 comes from the electrons with the atoms held, and +0.19 from the atoms' shifts, to which the vibration at 193 cm⁻¹ (79% S and 21% Sn, by kinetic energy) gives +0.27. The harvesting figure e₃₁,f²/ε is up to 0.24 GPa, with the normal along (x, y, z) = (0.00, −0.94, 0.34), where e₃₁,f is 0.19 C/m² in size and the film's relative permittivity is 17.6.", "In size, the largest longitudinal d is 3.6 pC/N, along (x, y, z) = (0.00, −0.81, 0.59). The largest voltage coefficient g of a plate with electrodes on its faces, which is d over the free crystal's permittivity, both along its normal, is 43.7 mV m/N, along c. The largest shear coefficient of any cut is 6.8 pC/N in size, with the field along a, and the shear in a plane that contains the field. The hydrostatic coefficient, which is the polarisation that an equal pressure on all sides gives, is 2.2 pC/N in size. For a field along the polar axis, in whichever sense gives the larger result, the least of the three principal strain coefficients is −0.2 pC/N. That is no further from zero than its error of 0.8 pC/N, so its sign isn't settled.", "The remaining notes are on the crystal's structure and ground state.", "Another structure of this formula, one from OQMD in space group Pmn2_1, lies 9 meV per atom below the crystal."]}, "run_times": {"this_property": ["r²SCAN+rVV10 finite-difference Γ-point phonons with their ground state (3 atoms, 243 k-points): 25 s on 4 vCPUs (AMD EPYC).", "r²SCAN DFPT permittivity and Born charges with their ground state (3 atoms, 243 k-points, further k-points of its own for the field's response): 26 s on 4 vCPUs (Intel Xeon).", "r²SCAN+rVV10 single point with Berry-phase polarisation, 5 runs (3 atoms, 486 k-points): 6 to 12 s each on 4 vCPUs (AMD EPYC), summing to 51 s.", "Together these used 6.8 vCPU-minutes."]}}